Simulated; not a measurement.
{"formula": "Y2InC", "space_group": "R-3m", "property": "relaxed structure and formation energy", "method": {"name": "r²SCAN", "program": "dft", "known_error": "On alloys and other crystals with few anions or none in our tests, it missed measured formation enthalpies by 0.05 eV per atom and volumes by 1.5% on average. Its competing phases and elements may have used any of our builds. Put on one zero, their energies agreed within 0.13 meV per atom in nine of ten, but about one magnetic run in fifty ended in another state."}, "notes": ["A learned potential took the relaxation's first steps, and DFT finished it. No distortion of lower symmetry was looked for, except any that an order of spins or orbitals brings, so the crystal may be unstable against one.", "The hull is built from a list of measured and predicted phases of these elements, in the same method. Most of those were relaxed by a learned potential and then loosely by DFT, which in a few left the potential's cell as it was.", "In our tests the cohesive energies of 22 transition metals missed by 0.4 eV per atom on average, and a compound carries its elements' errors in proportion.", "The states at the Fermi level are averaged over about 0.1 eV."], "values": {"formation_energy_eV_per_atom": -0.539, "energy_above_hull_meV_per_atom": 85, "cohesive_energy_eV_per_atom": 5.1, "band_gap_eV": 0.0, "states_at_fermi_level_per_eV_per_atom": 0.56, "unenhanced_sommerfeld_coefficient_mJ_per_K2_per_mol_of_atoms": 1.33, "density_g_per_cm3": 5.53, "volume_Å3_per_atom": 22.87, "magnetic_order": "none", "dimensions_of_bonding": 3, "is_polar": false, "nearest_neighbours_Å": {"Y–C": 2.49, "Y–In": 3.41}, "neighbours": {"Y": "3 C at 2.49 Å, 3 In at 3.41 Å and 9 Y (3 at 3.42 and 6 at 3.61 Å)", "In": "6 Y at 3.41 Å and 6 In at 3.61 Å [cuboctahedron]", "C": "6 Y at 2.49 Å [CY₆ octahedron, angles 87 to 93°]"}, "lowest_mixture_of_other_formulas": [{"formula": "Y3InC", "space_group": "Pm-3m", "share_of_atoms": 0.566, "formation_energy_eV_per_atom": -0.691, "structure_is_from": "the Materials Project"}, {"formula": "Y3In5", "space_group": "Pnma", "share_of_atoms": 0.219, "formation_energy_eV_per_atom": -0.621, "structure_is_from": "the Materials Project"}, {"formula": "Y4C7", "space_group": "P2_1/c", "share_of_atoms": 0.215, "formation_energy_eV_per_atom": -0.451, "structure_is_from": "the Materials Project"}], "energy_above_that_mixture_meV_per_atom": 85}, "structure": {"cell": {"a": 3.613, "c": 24.279}, "sites": [["Y", "6c", 0, 0, 0.2224], ["In", "3a", 0, 0, 0], ["C", "3b", 0, 0, 0.5]], "relaxed_in": "r²SCAN", "before_relaxation": {"source": "a calculated one from the Alexandria database", "space_group": "R-3m", "cell": {"a": 3.619, "c": 24.43}, "sites": [["Y", "6c", 0, 0, 0.2221], ["In", "3a", 0, 0, 0], ["C", "3b", 0, 0, 0.5]]}}, "notes_on_the_results": {"notes": ["Through its 3 C, Y shares edges with 3 Y, and corners with 9 Y (Y–C–Y 93 to 180°). That count leaves out In.", "The formation energy is relative to hcp Y (ferromagnetic in r²SCAN, unlike the real metal; the moments lower that metal by about 40 meV per Y atom), tetragonal In and graphite.", "Another structure of this formula, one built by analogy in space group P6_3/mmc, lies 6 meV per atom above the crystal.", "No lower state came from starting with parallel or opposed spins."]}, "run_times": {"relaxation_and_ground_state": ["The learned potential PET-MAD, first guess at the structure, which DFT may not use (4 atoms): 8 s on 4 vCPUs (AMD EPYC).", "r²SCAN single point, 8 runs: from 3 s (4 atoms, 432 k-points, light settings) to 14 s (8 atoms, 200 k-points, spin-polarised, light settings) on 4 vCPUs, summing to 54 s.", "r²SCAN single point (8 atoms, 216 k-points, spin-polarised, light settings): 8 s on 16 vCPUs (AMD EPYC).", "r²SCAN relaxation (4 atoms, 512 k-points, 5 steps): 6 s on 4 vCPUs (Intel Xeon).", "r²SCAN relaxation (4 atoms, 2,700 k-points, 5 steps): 18 s on 16 vCPUs (AMD EPYC).", "r²SCAN single point with band energies (4 atoms, 578 k-points, bands at 267 k-points): 9 s on 4 vCPUs (Intel Xeon).", "Together these used 12 vCPU-minutes."]}}